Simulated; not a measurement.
{"formula": "CaV2O6", "space_group": "C2/m", "property": "a calculation that gave no result", "of": {"calculation": "a search for hops in a learned potential", "settings": {"ion": "O", "by": "interstitial"}}, "method": {"name": "a search for hops in a learned potential, for the crystal as relaxed in r²SCAN", "program": "UPET 0.3.1, and the DFT code"}, "notes": ["The remaining notes are on the crystal's structure and ground state.", "A crystal with this formula and space group has been made, but this one began from another, predicted structure, and needn't have the same arrangement of atoms.", "In our tests on thirteen oxides of pentavalent V, the gap in r²SCAN was from 13% narrower than the measured one to 30% wider, and more often wider."], "structure": {"cell": {"a": 9.358, "b": 3.579, "c": 7.126, "beta": 111.8}, "sites": [["Ca", "2a", 0, 0, 0], ["V", "4i", 0.1883, 0, 0.6384], ["O", "4i", 0.0308, 0, 0.6928], ["O", "4i", 0.3026, 0, 0.4349], ["O", "4i", 0.3318, 0, 0.8645]], "relaxed_in": "r²SCAN", "starting_structure": "a calculated one from the Alexandria database"}, "ground_state": {"method": "r²SCAN", "program": "dft", "energy_above_hull_meV_per_atom": 7, "magnetic_order": "none"}, "notes_on_the_results": {"notes": ["No barrier is given for interstitial O, since the search in the learned potential failed to reach the saddle of a hop that may decide the barrier, and a second search, in PET-OMat, gave no sound path either. So DFT had no sound path to calculate. The search ran in the learned potential PET-MAD, in a supercell of 54 atoms that repeats every 8.8 Å, with the crystal's lattice held. The interstitial and its saddles were then relaxed again in a cell of 324 atoms (14.2 Å), whose energies are given. The potential has no notion of charge. The interstitial can rest in several forms. Form A is a pair of O atoms 1.44 Å apart that share one O1 site. Form B, which is 0.32 eV higher, is at (0.24, 0.32, 0.09), with 1 V at 2.04 Å and 1 O at 1.44 Å. Form C, which is 0.43 eV higher, is at (0.18, 0.50, 0.00), with 1 O at 1.42 Å. Form D, which is 0.46 eV higher, is at (0.12, 0.50, 0.20), with 1 V at 1.94 Å and 1 O at 1.45 Å. Energies are counted from the interstitial's lowest form. The interstitial's lowest hops are one from form B to form B, in which 2 atoms move together, by 1.07 and 1.07 Å, with its saddle at 0.44 eV; one from form B to form D, in which 2 atoms move together, by 1.07 and 0.78 Å, at 0.46 eV; one from form C to form D, in which 2 atoms move together, by 1.04 and 0.78 Å, at 0.53 eV; one from form C to form D, in which 2 atoms move together, by 3.67 and 1.04 Å, at 1.06 eV; one from form C to form D, in which 2 atoms move, but not in step, by 2.74 and 2.54 Å, at 1.85 eV. Of 40 candidate hops, 7 were followed to a saddle. As the potential relaxes them, without DFT, the hops that it followed to a saddle cross the crystal along b at 1.06 eV, which is at best an upper limit. That figure doesn't count as a value. Halfway along, and roughly relaxed by the potential in the smaller cell, one hop whose saddle wasn't reached lies at 0.02 eV (though its saddle is probably over 0.34). The search broke down there, so that is no result. Its band had its highest image at 4.47 eV when given up, which is no result either. The search was then repeated with PET-OMat as the potential. As the potential relaxes them, without DFT, the hops that it followed to a saddle cross the crystal along b at 1.20 eV, which is at best an upper limit. That figure doesn't count as a value. Halfway along, and roughly relaxed by the potential in the smaller cell, one hop whose saddle wasn't reached lies at 0.52 eV (though its saddle is probably over 0.72). The search broke down there, so that is no result. Its band had its highest image at 1.48 eV when given up, which is no result either. Every barrier, place, length and energy here, but the perfect crystal's, comes from structures that the learned potential relaxed and DFT didn't. Fixed settings of the search for hops, unless a run says otherwise: BFGS relaxes the defect's forms to 0.015 eV/Å or for 150 steps, whichever comes first. Each hop is first relaxed halfway along, in up to 5 of the roomiest ways past the atoms in between. Only hops that may bear on a barrier, and a few more, get a band, by one of those ways. Another way gets one only if its middle lies below that band's top, so a lower way can be missed. A band starts with 5 to 9 images between its ends, and has springs of 1 eV/Å² and the improved tangent. FIRE moves it to 0.3 eV/Å or for 25 steps, and then, with its top image climbing and looser limits for the others, to 0.04 eV/Å or for 80 steps. A band that passes a resting place is split there. A top image that hasn't settled is then moved on its own, by BFGS. A hop is given up if its ends relax to other places, if over 0.12 eV/Å is left on its top image, or if an atom jumps over 2.2 Å between images. In a larger cell BFGS relaxes each form and saddle to 0.01 eV/Å or for 110 steps, with a saddle kept from moving along its unstable mode, or along its band if none is found. It counts as lost there if its fastest atom's distance to one of its 4 nearest neighbours changes by over 0.3 Å. Any band still running 120 minutes into the search is stopped, and so is any relaxation at 180 minutes. Fixed settings of the denser bands in PET-MAD: up to 12 hops that still have no saddle, and may decide the easiest path or the barrier that was asked for, get such bands from two starts, and keep the lower. Those have 7 to 35 images between their ends, whatever number the run has set, and springs of 5 eV/Å². FIRE moves them whole for up to 250 steps, and only then do their top images climb, by BFGS. They are given up 220 minutes into the search, and in this potential the search's other two limits on time are 180 minutes longer than usual. Within one search, any second potential only recalculates the energies, with no atom moved, and its figures aren't given here.", "The remaining notes are on the crystal's structure and ground state.", "The crystal lies 7 meV per atom above another structure of this formula, one from the Materials Project in space group C2/m too but 14% larger in volume."]}, "run_times": {"this_calculation": ["The learned potential PET-MAD, relaxations and nudged elastic bands for an interstitial's hops, then single points of the smaller cell in PET-OMat (55 atoms, at least 7 paths, minima and saddles relaxed again with 325 atoms): 3.9 h on 16 vCPUs (AMD EPYC).", "The learned potential PET-OMat, relaxations and nudged elastic bands for an interstitial's hops, then single points of the smaller cell in PET-MAD (55 atoms, at least 20 paths, minima and saddles relaxed again with 325 atoms): 3.9 h on 16 vCPUs (Intel Xeon).", "Together these used 124 vCPU-hours."]}}